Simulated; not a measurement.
{"formula": "RbTlNpF6", "space_group": "P-31c", "property": "Mössbauer parameters", "of": {"nucleus": "237Np"}, "method": {"name": "r²SCAN", "program": "dft", "known_error": "In our tests its isomer shifts missed 6 measured ones by 6 mm/s on average, of a range of 92."}, "notes": ["The parameters are for atoms at rest. They are calculated with harder PAW data than usual. Velocities are for the γ ray of 59.54 keV. They are calculated without the U, on the structure and in the magnetic order that r²SCAN+U gave. The coupling is eQVzz, for the ground level's tabulated quadrupole moment Q of +3886 mb (Stone, IAEA, INDC(NDS)-0833, 2021).", "The isomer shift is against NpAl₂, from the density at the nucleus by a straight line that is fitted to the measured shifts of 6 sites. So few sites, of which only one is in a metal, make the known error itself unsure. The one of Np(VI) was missed by 16 mm/s when it was left out of the fit. We haven't compared this nucleus's calculated couplings with measured ones.", "Spin–orbit coupling is left out, which can move the gradients at and beside Tl and Np. In our tests it moved some heavy elements' by next to nothing, and Bi's in Bi₂Se₃ by over half.", "The gradients are those of the magnetic state, whose order, uneven filling of the orbitals or slight distortion can give a site a gradient or an asymmetry that the structure's symmetry forbids.", "The remaining notes are on the crystal's structure and ground state.", "The ground state's moments on neptunium are the spins alone, without the orbital moments that spin–orbit coupling brings. The real moments on neptunium, and their order, may be quite different, or they may vanish.", "With spin–orbit coupling a gap in r²SCAN+U is usually too narrow, so it needn't be nearer the real one than the gap without.", "r²SCAN+U can choose the wrong magnetic order, or give one to a crystal that really has none."], "caution": "The crystal's structure or ground state is in some doubt; see the notes after the results.", "values": {"sites": {"Np": {"isomer_shift_mm_per_s": -6, "quadrupole_coupling_mm_per_s": null}}}, "structure": {"cell": {"a": 6.939, "c": 9.08}, "sites": [["Rb", "2c", "1/3", "2/3", 0.25], ["Tl", "2b", 0, 0, 0], ["Np", "2d", "2/3", "1/3", 0.25], ["F", "12i", 0.0711, 0.3995, 0.6218]], "relaxed_in": "r²SCAN+U (U = 1 eV on Np)", "starting_structure": "a calculated one from the Alexandria database"}, "ground_state": {"method": "r²SCAN+U", "program": "dft", "energy_above_hull_meV_per_atom": 64, "magnetic_order": "ferromagnetic", "kind_of_order_is_decided_in_this_method": false}, "notes_on_the_results": {"notes": ["At Np the calculation gives a quadrupole coupling eQVzz of +53.54 mm/s, from Vzz = +27.4 along c and η = 0, with Vzz in 10²¹ V/m².", "No quadrupole coupling is given as a value, since the f shell may be partly filled, and this calculation can't be relied on for which of its orbitals are filled.", "No hyperfine field is given, since at Np it usually comes mostly from the 5f electrons' orbital moment, which needs spin–orbit coupling.", "The remaining notes are on the crystal's structure and ground state.", "The magnetic order is undecided, since the lowest states are too close to rank with confidence.", "The electrons with a U may settle in several states, and this is the lowest that a search found in this cell."]}, "run_times": {"this_property": ["r²SCAN single point (18 atoms, 24 k-points, spin-polarised): 58 s on 4 vCPUs (Intel Xeon).", "r²SCAN single point (18 atoms, 108 k-points, spin-polarised): 46 s on 16 vCPUs (Intel Xeon).", "r²SCAN single point with electric field gradients (18 atoms, 108 k-points, spin-polarised, 800 eV cutoff): 85 s on 16 vCPUs (Intel Xeon).", "Together these used 39 vCPU-minutes."]}}